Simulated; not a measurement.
{"property": "hyperfine couplings of a paramagnetic defect, as ESR and ENDOR would see them", "host": "orthorhombic Si₂N₂O", "formula": "Si2N2O", "defect": "Al on a site of Si next to O on a site of N", "symbol": "Al_Si–O_N", "charge": -1, "spin_S": "1/2", "method": "Every coupling is calculated by DFT, and not measured, in the plane-wave PAW program VASP 6.6.1 (a patched build), with the tensors as in Szász, Hornos, Marsman and Gali (Phys. Rev. B 88, 075202). Each is under its method's name: the screened hybrid HSE06; DD-PBE0, an unscreened hybrid with a share of 1/ε∞ = 0.311 of exact exchange (with ε∞ from r²SCAN in our DFT code); the meta-GGA r²SCAN; or the GGA PBEsol. With less exact exchange a trapped carrier tends to spread further. The cell has 160 sites, on r²SCAN's lattice from our DFT code, with the Γ point alone, a cutoff of 400 eV and the PAW files Al_GW, N, O and Si_GW. The starting structure and the spin came from an earlier search over sites, shapes and spins, in r²SCAN and HSE06 in our DFT code. HSE06 relaxed it at that spin, aiming at forces under 0.05 eV/Å. Each method was then made self-consistent at that one structure and spin, from HSE06's orbitals. The contact term includes VASP's perturbative term for the core's polarisation at N and O, which VASP finds with a GGA's potential in every method. It leaves out the frozen core's polarisation at Al and Si. The calculation is scalar-relativistic, with no spin–orbit coupling, and so has no g shift and no orbital term. It has no vibrations either. Nuclear spins, moments and abundances are from EasySpin's table, after Stone (IAEA INDC(NDS)-0658 and 0650).", "lab_check": "For nuclei other than transition-metal guests' own, the method passed its check against 73 measured couplings of 45 centres: HSE06's median error in a coupling's size was 7%, with 65 within 30%. DD-PBE0's was 7%, r²SCAN's 10% and PBEsol's 19%. HSE06's median error in 16 measured quadrupole couplings' sizes was 8%, and 58 of 71 centres had the point group of their source's model. Signs weren't checked, and many of the measured values were read from abstracts or from others' tables. Another 8 measured centres have no finished calculation.", "known_error": "In tests in HSE06 on a few centres, the largest coupling of the atom with the most spin changed by up to 7% in a cell twice as large (5 centres, in SiC, AlN, Si₃N₄ and HfO₂), by up to 3% with a higher cutoff and finer grids (9 centres), and by under 1% when relaxed further (10). In the first two of those tests, weaker couplings changed by up to 11% and 6%. All of those were at the Γ point. For five more centres in smaller cells of InGaZnO₄, In₂O₃ and ZnO, three of them at a mean-value point, the higher cutoff and finer grids changed none by over 4%. In narrower gaps the spin reaches further, and the errors are larger: for Se⁺ in Si, in PBEsol, 512 sites on a mesh changed the nearest Si's coupling by about 20%, and a weaker one by over a factor of two. Each PAW file was tested on a few small radicals or free ions, against all-electron X2C in PySCF in the same functional, with the coupling's operator by our own code. Each isotope below has VASP's error in a for the worst test with s-like spin, and for the worst with pure p or d spin, whose a comes from polarisation alone, where there was such a test. Those errors are percentages of the all-electron HSE06 value, and a positive one lies on the side away from zero. With p or d spin, much of r²SCAN's and PBEsol's difference from HSE06 in a is this error in the core's treatment, so b and the atoms' spins compare the functionals more fairly. The field gradients weren't tested in that way. Quadrupole couplings of B, Zn, Ga, Ge and In may be somewhat off. Searching 61 defects again, with three times the random moves, found a lower state at 7 of their 183 stable charges (4%).", "definitions": "Couplings are for H = S·A·I, with the state's whole spin S, and include the sign of the isotope's magnetic moment. The isotropic part a is the contact term. The axial part b is half of the dipolar principal value of largest size, so an axial tensor has a + 2b along its axis and a − b across it. At g = 2, 28.0 MHz splits a line by 1 mT. Vzz is the electric field gradient's principal value of largest size, and η is |Vxx − Vyy|/|Vzz|. In the methods other than HSE06, b and Vzz are from the principal values whose axes lie nearest to HSE06's. An atom's spin is the net spin, in electrons, of all the space that is nearer to it than to any other atom, so a vacancy's is shared among its neighbours. The parts by angular momentum are those within its PAW sphere, which misses much of a diffuse orbital and can take in some of a neighbour's. Places are in Å from the defect's middle. They and the axes are in the Cartesian frame of the primitive cell below. A small v is a vacancy.", "notes": ["In the search this charge was never the lowest, at any Fermi level in the gap, so it would be seen only out of equilibrium, as after light or irradiation.", "The quadrupole coupling of Al may be somewhat too small, through its PAW file."], "structure_in_HSE06": {"in_words": "One Al lies on a 4-fold site of Si, with 2 O at 1.71 to 1.74 Å and 2 N at 1.83 to 1.84 Å. One O lies on a 3-fold site of N, with 1 Si at 1.59 Å and 1 Al at 1.74 Å. Those two atoms are 1.74 Å apart.", "atoms_as_element_x_y_z_spin": ["Al 0.25 -0.03 0.83 0.00", "O -0.25 0.03 -0.83 0.00", "Si -1.11 -1.12 -1.53 0.00", "O 1.90 -0.44 1.11 0.00", "N -0.14 1.57 1.64 0.00", "N -0.79 -1.30 1.67 0.00", "Si 0.61 2.41 -1.86 0.62"]}, "spin_on_all_atoms_by_element": {"HSE06": {"Al": 0.0, "N": 0.21, "O": 0.14, "Si": 0.65}, "DD-PBE0": {"Al": 0.0, "N": 0.21, "O": 0.14, "Si": 0.65}, "r²SCAN": {"Al": 0.0, "N": 0.21, "O": 0.14, "Si": 0.65}, "PBEsol": {"Al": 0.0, "N": 0.22, "O": 0.14, "Si": 0.63}}, "isotopes": {"¹⁷O": {"I": "5/2", "γ/2π_MHz/T": -5.774, "Q_barn": -0.0256, "natural_abundance_percent": 0.038, "tests_on_radicals": {"with s-like spin": {"all_electron_a_in_HSE06_MHz": -275, "VASP's_error_percent": {"HSE06": 3, "r²SCAN": 15, "PBEsol": 6}}, "with pure p spin": {"all_electron_a_in_HSE06_MHz": -58.8, "VASP's_error_percent": {"HSE06": 5, "r²SCAN": 69, "PBEsol": 19}}, "VASP's_error_in_b_in_HSE06_percent": 2}}, "²⁷Al": {"I": "5/2", "γ/2π_MHz/T": 11.103, "Q_barn": 0.1466, "natural_abundance_percent": 100.0, "tests_on_radicals": {"with s-like spin": {"all_electron_a_in_HSE06_MHz": 640, "VASP's_error_percent": {"HSE06": -1, "r²SCAN": -5, "PBEsol": 0}}, "with pure p spin": {"all_electron_a_in_HSE06_MHz": -118, "VASP's_error_percent": {"HSE06": 4, "r²SCAN": 11, "PBEsol": -4}}, "VASP's_error_in_b_in_HSE06_percent": 0}}, "²⁹Si": {"I": "1/2", "γ/2π_MHz/T": -8.465, "natural_abundance_percent": 4.6832, "tests_on_radicals": {"with s-like spin": {"all_electron_a_in_HSE06_MHz": -416, "VASP's_error_percent": {"HSE06": 1, "r²SCAN": -5, "PBEsol": 2}}, "with pure p spin": {"all_electron_a_in_HSE06_MHz": -145, "VASP's_error_percent": {"HSE06": 3, "r²SCAN": -15, "PBEsol": 8}}, "VASP's_error_in_b_in_HSE06_percent": -1}}, "¹⁴N": {"I": "1", "γ/2π_MHz/T": 3.078, "Q_barn": 0.02044, "natural_abundance_percent": 99.632, "tests_on_radicals": {"with s-like spin": {"all_electron_a_in_HSE06_MHz": 127, "VASP's_error_percent": {"HSE06": 2, "r²SCAN": 13, "PBEsol": 5}}, "with pure p spin": {"all_electron_a_in_HSE06_MHz": 26.2, "VASP's_error_percent": {"HSE06": 6, "r²SCAN": 67, "PBEsol": 22}}, "VASP's_error_in_b_in_HSE06_percent": 3}}}, "about_the_shells": "No symmetry was imposed on the runs. The approximate point group has those of the crystal's operations that keep the nearby atoms within 0.07 Å (0.2 Å in a flexible network, if its bonds match), and the main spins and their couplings within 15%, in HSE06 or on a mesh if one was run. Spins and tensors are averaged over it, since the supercell and its k-point often have less symmetry than the defect. Where they split like nuclei by more than that, the group found is too low. A shell is the nuclei of one element that lie about as far from the defect's middle and whose principal values match within about 5% of the largest, by symmetry or by chance. Its values are their mean, and its place, neighbours and axis are those of one of them. Only the defect's own atoms, those with the most spin and the most strongly coupled are given, and none that lies nearly as close to the defect's image in the next cell. The values are for one frozen structure, whose spin can be gathered on fewer atoms than ESR finds. A real centre that hops or tunnels between like distortions shows their average, and one on another of the host's sites may differ.", "approximate_point_group": "C1", "shells": [{"nucleus": "¹⁷O", "count": 1, "role": "the defect's own", "place_Å": "-0.25 0.03 -0.83", "from_the_nearest_atom_with_the_most_spin_Å": 2.73, "neighbours": "1 Si at 1.59 Å and 1 Al at 1.74 Å", "spin_on_each_atom": {"HSE06": 0.0, "DD-PBE0": 0.0, "r²SCAN": 0.0, "PBEsol": 0.001}, "isotropic_a_MHz": {"HSE06": 0.34, "DD-PBE0": 0.39, "r²SCAN": 0.22, "PBEsol": 0.14}, "core's_part_of_a_in_HSE06_MHz": -0.03, "axial_b_MHz": {"HSE06": -0.17, "DD-PBE0": -0.17, "r²SCAN": -0.16, "PBEsol": -0.16}, "principal_values_in_HSE06_MHz": [0.53, 0.49, 0.0], "axis_of_b_in_HSE06": "0.33 0.87 -0.37", "quadrupole_coupling_eQVzz/h_MHz": {"HSE06": -3.31, "DD-PBE0": -3.34, "r²SCAN": -3.12, "PBEsol": -3.08}, "η_in_HSE06": 0.56}, {"nucleus": "²⁷Al", "count": 1, "role": "the defect's own", "place_Å": "0.25 -0.03 0.83", "from_the_nearest_atom_with_the_most_spin_Å": 3.65, "neighbours": "2 O at 1.71 to 1.74 Å and 2 N at 1.83 to 1.84 Å", "spin_on_each_atom": {"HSE06": 0.0, "DD-PBE0": 0.0, "r²SCAN": 0.0, "PBEsol": 0.0}, "isotropic_a_MHz": {"HSE06": -0.11, "DD-PBE0": -0.11, "r²SCAN": -0.08, "PBEsol": -0.09}, "axial_b_MHz": {"HSE06": 0.24, "DD-PBE0": 0.24, "r²SCAN": 0.24, "PBEsol": 0.24}, "principal_values_in_HSE06_MHz": [-0.39, 0.38, -0.32], "axis_of_b_in_HSE06": "0.21 0.70 -0.68", "quadrupole_coupling_eQVzz/h_MHz": {"HSE06": -2.94, "DD-PBE0": -2.93, "r²SCAN": -2.84, "PBEsol": -2.96}, "η_in_HSE06": 0.97}, {"nucleus": "²⁹Si", "count": 1, "role": "the one with the most spin in HSE06", "place_Å": "0.61 2.41 -1.86", "neighbours": "1 O at 1.62 Å and 2 N at 1.74 to 1.75 Å", "spin_on_each_atom": {"HSE06": 0.621, "DD-PBE0": 0.625, "r²SCAN": 0.618, "PBEsol": 0.59}, "spin_in_its_sphere_in_HSE06": {"s": 0.099, "p": 0.166, "d": 0.02}, "isotropic_a_MHz": {"HSE06": -917, "DD-PBE0": -923, "r²SCAN": -934, "PBEsol": -882}, "axial_b_MHz": {"HSE06": -59.6, "DD-PBE0": -60.3, "r²SCAN": -58.7, "PBEsol": -55.1}, "principal_values_in_HSE06_MHz": [-1036, -857, -857], "axis_of_b_in_HSE06": "0.40 0.83 -0.40"}, {"nucleus": "¹⁷O", "count": 1, "place_Å": "1.84 1.66 -1.12", "from_the_nearest_atom_with_the_most_spin_Å": 1.62, "neighbours": "2 Si at 1.62 to 1.63 Å", "spin_on_each_atom": {"HSE06": 0.087, "DD-PBE0": 0.086, "r²SCAN": 0.088, "PBEsol": 0.09}, "spin_in_its_sphere_in_HSE06": {"s": 0.005, "p": 0.061}, "isotropic_a_MHz": {"HSE06": -39.4, "DD-PBE0": -40.2, "r²SCAN": -43.5, "PBEsol": -36.6}, "core's_part_of_a_in_HSE06_MHz": 10.9, "axial_b_MHz": {"HSE06": -14.2, "DD-PBE0": -14.2, "r²SCAN": -14.7, "PBEsol": -13.9}, "principal_values_in_HSE06_MHz": [-67.7, -25.8, -24.6], "axis_of_b_in_HSE06": "-0.11 0.85 -0.51", "quadrupole_coupling_eQVzz/h_MHz": {"HSE06": -4.54, "DD-PBE0": -4.58, "r²SCAN": -4.3, "PBEsol": -4.27}, "η_in_HSE06": 0.55}, {"nucleus": "¹⁴N", "count": 1, "place_Å": "-0.10 1.60 -3.25", "from_the_nearest_atom_with_the_most_spin_Å": 1.75, "neighbours": "3 Si at 1.72 to 1.75 Å", "spin_on_each_atom": {"HSE06": 0.062, "DD-PBE0": 0.062, "r²SCAN": 0.061, "PBEsol": 0.063}, "spin_in_its_sphere_in_HSE06": {"s": 0.009, "p": 0.033}, "isotropic_a_MHz": {"HSE06": 27.2, "DD-PBE0": 27.1, "r²SCAN": 28.9, "PBEsol": 27.3}, "core's_part_of_a_in_HSE06_MHz": -2.2, "axial_b_MHz": {"HSE06": 2.86, "DD-PBE0": 2.88, "r²SCAN": 2.91, "PBEsol": 2.73}, "principal_values_in_HSE06_MHz": [32.9, 24.4, 24.2], "axis_of_b_in_HSE06": "0.74 0.60 0.30", "quadrupole_coupling_eQVzz/h_MHz": {"HSE06": -2.21, "DD-PBE0": -2.23, "r²SCAN": -2.12, "PBEsol": -2.06}, "η_in_HSE06": 0.2}, {"nucleus": "¹⁴N", "count": 1, "place_Å": "-0.66 2.98 -0.81", "from_the_nearest_atom_with_the_most_spin_Å": 1.74, "neighbours": "3 Si at 1.72 to 1.74 Å", "spin_on_each_atom": {"HSE06": 0.065, "DD-PBE0": 0.065, "r²SCAN": 0.065, "PBEsol": 0.066}, "spin_in_its_sphere_in_HSE06": {"s": 0.009, "p": 0.038}, "isotropic_a_MHz": {"HSE06": 25.3, "DD-PBE0": 25.3, "r²SCAN": 27.2, "PBEsol": 25.3}, "core's_part_of_a_in_HSE06_MHz": -2.64, "axial_b_MHz": {"HSE06": 3.27, "DD-PBE0": 3.28, "r²SCAN": 3.32, "PBEsol": 3.14}, "principal_values_in_HSE06_MHz": [31.8, 22.1, 21.9], "axis_of_b_in_HSE06": "0.91 0.20 -0.37", "quadrupole_coupling_eQVzz/h_MHz": {"HSE06": -2.11, "DD-PBE0": -2.13, "r²SCAN": -2.02, "PBEsol": -1.97}, "η_in_HSE06": 0.31}, {"nucleus": "¹⁴N", "count": 1, "place_Å": "-0.79 4.30 -3.24", "from_the_nearest_atom_with_the_most_spin_Å": 2.73, "neighbours": "3 Si at 1.73 to 1.74 Å", "spin_on_each_atom": {"HSE06": 0.052, "DD-PBE0": 0.052, "r²SCAN": 0.052, "PBEsol": 0.054}, "spin_in_its_sphere_in_HSE06": {"s": 0.003, "p": 0.025}, "isotropic_a_MHz": {"HSE06": 7.75, "DD-PBE0": 7.85, "r²SCAN": 9.14, "PBEsol": 7.54}, "core's_part_of_a_in_HSE06_MHz": -1.95, "axial_b_MHz": {"HSE06": 2.24, "DD-PBE0": 2.24, "r²SCAN": 2.34, "PBEsol": 2.19}, "principal_values_in_HSE06_MHz": [12.2, 5.52, 5.5], "axis_of_b_in_HSE06": "0.79 -0.43 0.44", "quadrupole_coupling_eQVzz/h_MHz": {"HSE06": -2.11, "DD-PBE0": -2.13, "r²SCAN": -2.02, "PBEsol": -1.93}, "η_in_HSE06": 0.03}, {"nucleus": "¹⁷O", "count": 1, "place_Å": "1.75 5.20 -3.72", "from_the_nearest_atom_with_the_most_spin_Å": 3.54, "neighbours": "2 Si at 1.62 to 1.63 Å", "spin_on_each_atom": {"HSE06": 0.036, "DD-PBE0": 0.037, "r²SCAN": 0.037, "PBEsol": 0.038}, "spin_in_its_sphere_in_HSE06": {"s": 0.001, "p": 0.005}, "isotropic_a_MHz": {"HSE06": -7.08, "DD-PBE0": -7.11, "r²SCAN": -9.23, "PBEsol": -7.42}, "core's_part_of_a_in_HSE06_MHz": 0.77, "axial_b_MHz": {"HSE06": -1.36, "DD-PBE0": -1.38, "r²SCAN": -1.58, "PBEsol": -1.25}, "principal_values_in_HSE06_MHz": [-9.81, -5.73, -5.71], "axis_of_b_in_HSE06": "0.06 0.77 -0.63", "quadrupole_coupling_eQVzz/h_MHz": {"HSE06": -5.45, "DD-PBE0": -5.49, "r²SCAN": -5.21, "PBEsol": -5.13}, "η_in_HSE06": 0.06}], "agreement_between_methods": {"about": "Each is against HSE06. The overlap is 1 − Σ|s − s′|/Σ(|s| + |s′|) over all atoms, and is 1 where their spins are the same. The counts and the mean are over the shells above that have a principal value of 5 MHz or more in HSE06, and the mean is of the changes' sizes, in the principal value whose axis lies nearest to that of HSE06's largest.", "DD-PBE0": {"overlap_of_the_atoms'_spins": 1.0, "shells_with_the_same_sign_of_a": "6 of 6", "same_strongest_shell": true, "mean_change_in_the_largest_principal_value_percent": 1}, "r²SCAN": {"overlap_of_the_atoms'_spins": 0.99, "shells_with_the_same_sign_of_a": "6 of 6", "same_strongest_shell": true, "mean_change_in_the_largest_principal_value_percent": 10}, "PBEsol": {"overlap_of_the_atoms'_spins": 0.97, "shells_with_the_same_sign_of_a": "6 of 6", "same_strongest_shell": true, "mean_change_in_the_largest_principal_value_percent": 2}}, "host_crystal": {"space_group": "Cmc2_1", "primitive_cell_Å": ["0.0000 0.0000 4.8559", "4.4423 2.7505 0.0000", "-4.4423 2.7505 0.0000"], "supercell_matrix": [[-2, 2, 1], [-2, -2, -1], [0, -2, 1]], "nearest_image_Å": 13.5}, "run_times": ["a rough start in PBEsol or PBEsol+U, an HSE06 relaxation, and the couplings in HSE06 and then in the three other methods, in VASP (160 atoms): 4,316 s on 16 vCPUs (Intel Xeon)."]}